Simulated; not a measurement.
{"formula": "Ca3Rh2Ge2", "space_group": "Pbcm", "property": "electric field gradients and quadrupole couplings", "method": {"name": "r²SCAN", "program": "dft", "known_error": "In our tests on 74 crystals, 83 quadrupole couplings of various elements lay typically 10% from the measured ones, and within 25% four times in five, though small ones can be far off."}, "notes": ["The gradients are for atoms at rest. Vzz is the tensor's principal value of largest size. A coupling is the size of eQVzz/h, for the isotope's tabulated quadrupole moment Q (Stone, IAEA, INDC(NDS)-0833, 2021). A site's number counts its element's sites in the structure's order."], "caution": "Some of these results are doubtful; see the notes after them.", "structure": {"cell": {"a": 5.727, "b": 7.763, "c": 13.516}, "sites": [["Ca", "4d", 0.1336, 0.2362, 0.25], ["Ca", "8e", 0.3605, 0.6071, 0.599], ["Rh", "8e", 0.1367, 0.5278, 0.0905], ["Ge", "4c", 0.1047, 0.25, 0], ["Ge", "4d", 0.3484, 0.5855, 0.25]], "relaxed_in": "r²SCAN", "starting_structure": "a calculated one from the Alexandria database"}, "values": {"sites": {"Ca1": {"Vzz_1e21_V_per_m2": 2.35, "asymmetry": 0.98, "isotope": "43Ca", "quadrupole_coupling_size_MHz": 2.32, "highest_NQR_line_MHz": 0.446}, "Ca2": {"Vzz_1e21_V_per_m2": -3.55, "asymmetry": 0.91, "Vzz_axis": "towards a neighbouring Ge", "isotope": "43Ca", "quadrupole_coupling_size_MHz": 3.5, "highest_NQR_line_MHz": 0.683}, "Rh": {"Vzz_1e21_V_per_m2": -11.0, "asymmetry": 0.63}, "Ge1": {"Vzz_1e21_V_per_m2": -6.58, "asymmetry": 0.41, "isotope": "73Ge", "quadrupole_coupling_size_MHz": 31.2, "highest_NQR_line_MHz": 5.13}, "Ge2": {"Vzz_1e21_V_per_m2": 10.2, "asymmetry": 0.15, "isotope": "73Ge", "quadrupole_coupling_size_MHz": 48.5, "highest_NQR_line_MHz": 8.07}}}, "ground_state": {"method": "r²SCAN", "program": "dft", "energy_above_hull_meV_per_atom": 0, "magnetic_order": "none"}, "notes_on_the_results": {"notes": ["At Rh, Ge1 and Ge2, a coarser mesh of k-points may change the gradient by up to a quarter, or by 0.04 × 10²¹ V/m² where it is small.", "Where the asymmetry is near 1, Vzz's sign and axis say little."]}, "run_times": {"this_property": ["r²SCAN single point with electric field gradients, 2 runs (28 atoms): 41 s (108 k-points) and 48 s (168 k-points) on 16 vCPUs (Intel Xeon)."]}}